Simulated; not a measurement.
{"formula": "TaFe4B2", "space_group": "Cmmm", "property": "magnetic ground state among collinear orders", "method": {"name": "r²SCAN", "program": "dft", "known_error": "On metals of V to Ni other than oxides and halides in our tests, it told rightly whether a magnet has a net moment or is an antiferromagnet in 82 of 96, made strong magnets' net moments 14% too large on average, and gave moments to 13 of 22 that have no magnetic order. Its competing phases and elements may have used any of our builds. Put on one zero, their energies agreed within 0.13 meV per atom in nine of ten, but about one magnetic run in fifty ended in another state."}, "notes": ["The moments are spins alone, and a site's is that within a sphere whose radius is about 0.4 of its atom's shortest bond.", "A label such as Fe1 counts that element's sites, in the structure's order.", "The values with spin–orbit coupling rest on a further run, with no atom moved and the spins started along c. All the others leave it out.", "The polarisation is averaged over about 0.1 eV.", "Moments that are too large can reverse the polarisation's sign, as they do in iron.", "r²SCAN puts the magnetic metals Cr, Fe and Co too low in energy beside many of their compounds, so one that has been made can seem unstable, most of all where that element is among its competing phases.", "In our tests r²SCAN made most magnetic metals' net moments too large, a few by over half. A weak moment can be several times too large, and even a large one may not be real."], "caution": "Some of these results are doubtful; see the notes after them.", "values": {"magnetic_order": "ferromagnetic", "kind_of_order_is_decided_in_this_method": true, "net_moment_μB_per_formula_unit": 9.36, "magnetisation_T": 1.48, "site_moments_μB": {"Ta": -0.1, "Fe1": 2.4, "Fe2": 2.51, "B": -0.06}, "spin_polarisation_at_fermi_level_percent": 17, "with_spin_orbit": {"sizes_of_spin_moments_μB": {"Fe": {"from": 2.39, "to": 2.5}}, "net_spin_moment_μB_per_formula_unit": 9.34}, "without_it_on_the_same_k_points": {"sizes_of_spin_moments_μB": {"Fe": {"from": 2.4, "to": 2.51}}, "net_spin_moment_μB_per_formula_unit": 9.35}, "list_of_orders": [{"order": "parallel spins", "energy_meV_per_magnetic_atom": 0}, {"order": "spins opposed in none of the Fe1–Fe2 pairs at 2.36 Å, none at 2.58 Å and all of the Fe2–Fe2 pairs at 4.55 Å", "energy_meV_per_magnetic_atom": 13.9}, {"order": "spins opposed in none of the Fe1–Fe2 pairs at 2.36 Å, all at 2.58 Å and all of the Fe2–Fe2 pairs at 4.55 Å", "energy_meV_per_magnetic_atom": 92}, {"order": "spins opposed in all of the Fe1–Fe2 pairs at 2.36 Å, none at 2.58 Å and none of the Fe2–Fe2 pairs at 4.55 Å (1.7 to 2.1 μB on Fe)", "energy_meV_per_magnetic_atom": 400}]}, "structure": {"cell": {"a": 3.522, "b": 13.246, "c": 3.151}, "sites": [["Ta", "2a", 0, 0, 0], ["Fe", "4i", 0, 0.3258, 0], ["Fe", "4j", 0, 0.1717, 0.5], ["B", "4j", 0, 0.4351, 0.5]], "relaxed_in": "r²SCAN", "starting_structure": "a calculated one from the Alexandria database"}, "ground_state": {"method": "r²SCAN", "program": "dft", "energy_above_hull_meV_per_atom": 85}, "notes_on_the_results": {"notes": ["By their coarse meshes of k-points, the list's energies can be several meV off.", "This is the lowest state found from 30 collinear starts. The list's distances and energies, per Fe, are from rougher runs with fewer k-points, on the structure relaxed from parallel spins. With the two compared states relaxed and with the full k-points, the best other state lies 14.5 meV per Fe higher. The list leaves out further states, from +94 up."]}}